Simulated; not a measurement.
{"formula": "MgSiP2", "space_group": "I-42d", "property": "barrier to an ion's migration", "of": {"ion": "Mg", "charge": 2, "mechanism": "vacancy", "path": "the easiest"}, "method": {"name": "r²SCAN in a supercell, on paths from nudged elastic bands in the learned potential PET-MAD", "program": "The DFT code, with UPET 0.3.1 and ASE 3.30 for the paths", "known_error": "For doubly charged ions in crystals without moments we have compared only four barriers with measurements, which plain r²SCAN missed by 0.1 to 0.3 eV, three of them too low."}, "notes": ["The barrier is the least energy, above the lowest form of one isolated vacancy, at which the hops that were found join into an endless path. The energy to make the vacancy, its binding to other defects, and zero-point motion are left out.", "The supercell has 64 atoms and repeats every 11.4 Å, with the crystal's lattice held. The vacancy is made by removing Mg²⁺, against a uniform background charge, so no polaron goes with it.", "The potential's own values, the neighbours at the saddle and the size corrections come from structures that the learned potential PET-MAD relaxed and DFT didn't. The potential was trained on r²SCAN, and has no notion of charge.", "Each energy has its own size correction, for the strain between the defect and its periodic copies, which the potential finds in a cell of 320 atoms. By a sum over point charges, the charge's interaction with its copies makes the barrier too high by about 0.6 eV divided by the static permittivity, which wasn't calculated.", "The search follows a limited number of forms and hops, and can miss a lower path.", "Fixed settings of the search for hops, unless a run says otherwise: BFGS relaxes the defect's forms to 0.015 eV/Å or for 150 steps, whichever comes first. A band starts with 5 to 9 images between its ends, and has springs of 1 eV/Å² and the improved tangent. FIRE moves it to 0.3 eV/Å or for 25 steps, and then, with its top image climbing and looser limits for the others, to 0.04 eV/Å or for 80 steps. A band that passes a resting place is split there. A top image that hasn't settled is then moved on its own, by BFGS. A hop is given up if its ends relax to other places, if over 0.12 eV/Å is left on its top image, or if an atom jumps over 2.2 Å between images. In a larger cell BFGS relaxes each form and saddle to 0.01 eV/Å or for 110 steps, with a saddle kept from moving along its band. Any band still running 120 minutes into the search is stopped, and so is any relaxation at 180 minutes.", "Fixed settings of DFT's correction of a hop: it takes up to 10 quasi-Newton steps, which start from the potential's force constants and move no atom over 0.2 Å. They end once the next is predicted to change the energy by under 0.02 eV, or 0.06 after the last that is allowed, and that change is added. A saddle whose first forces reach 0.15 eV/Å (rms) is also tested by a step off it, if any step is left.", "The remaining notes are on the crystal's structure and ground state.", "The gap in r²SCAN is typically 20 to 30% too narrow, by our tests."], "caution": "Some of these results are doubtful; see the notes after them.", "values": {"barrier_eV": 0.46, "path_crosses_the_crystal": "in all three directions", "hops_calculated_in_DFT": [{"between": "two Mg sites", "length_Å": 3.83, "direction": "along ⟨201⟩", "saddle_above_the_lowest_form_eV": 0.46}], "neighbours_of_the_moving_ion": {"at_the_limiting_saddle": "3 P at 2.43 to 2.59 Å, 2 more P at 2.92 to 2.95 Å and 2 Si at 3.09 Å", "nearest_other_atom_there": "P at 3.51 Å", "nearest_P_there_had_they_not_moved": "2.26 to 2.70 Å", "nearest_P_when_it_is_on_its_lattice_site": "4 at 2.54 Å"}, "size_correction_in_the_barrier_eV": -0.04, "by_the_learned_potential_alone": {"barrier_eV": 0.46, "energies_along_the_limiting_hop_without_size_correction_eV": [0.01, 0.16, 0.33, 0.43, 0.5, 0.42, 0.32, 0.14, 0.0], "limiting_hop_bows_by_Å": 0.6}}, "structure": {"cell": {"a": 5.722, "c": 10.192}, "sites": [["Mg", "4a", 0, 0, 0], ["Si", "4b", 0, 0, 0.5], ["P", "8d", 0.2927, 0.25, 0.125]], "relaxed_in": "r²SCAN", "starting_structure": "a calculated one from the Open Quantum Materials Database"}, "ground_state": {"method": "r²SCAN", "program": "dft", "energy_above_hull_meV_per_atom": 0, "magnetic_order": "none"}, "notes_on_the_results": {"notes": ["For the vacancy and the saddle, DFT's energy is that of a structure which the potential relaxed and DFT didn't, since DFT's forces on it were already small.", "On the potential's vacancy and saddle, r²SCAN found forces of 0.06 eV/Å (rms), so small that the energy to be gained by relaxing was only estimated.", "In the supercell the potential has 0.50 eV for the saddle that limits its own easiest path, and on the same structures, with no atom moved, a second potential, PET-OMat, has 0.46 eV."]}, "run_times": {"this_property": ["The learned potential PET-MAD, relaxations and nudged elastic bands for a vacancy's hops (63 atoms, at least 1 path, minima and saddles relaxed again with 319 atoms): 60 s on 16 vCPUs (Intel Xeon).", "The learned potential PET-MAD, finite-difference Hessian to precondition DFT's steps, 2 runs (63 atoms): 39 to 42 s each on 4 vCPUs (Intel Xeon).", "r²SCAN single point, 2 runs (63 atoms, 1 k-point, charged cell): 11 to 12 s each on 4 vCPUs (AMD EPYC).", "Together these used 23 vCPU-minutes."]}}